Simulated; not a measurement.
{"formula": "Li4ThU3Se8", "space_group": "R-3m", "property": "altermagnetism and spin splitting", "method": {"name": "r²SCAN", "program": "dft", "known_error": "Its classing of a given order agreed with a second analysis for all 137 antiferromagnets in our tests, so it is as sure as the calculated order and structure."}, "notes": ["These values belong to the calculated collinear order, which may well not be the real one, and another order would have others.", "The values leave out spin–orbit coupling.", "The remaining notes are on the crystal's structure and ground state.", "A partly filled 5f shell has several states in r²SCAN, and a calculation can end in one that is up to 0.1 eV per atom above the lowest, with another gap and another ranking of the magnetic orders. In our tests, r²SCAN's volumes for metals with moments on uranium ran from 4% too small to 7% too large.", "The moments on uranium are the spins alone, without the orbital moment, which opposes the spin and is usually as large or larger. The real moments on uranium, and their order, may be quite different, and in many such metals they vanish.", "DFT can miss strong correlation in the 5f bands of uranium, so the real states at the Fermi level may be quite different.", "r²SCAN can give a metal moments that are too large, or that the real one lacks, and can choose the wrong order."], "values": {"is_altermagnet": false, "largest_spin_moment_within_a_sphere_μB": 2.64}, "structure": {"cell": {"a": 8.24, "c": 19.876}, "sites": [["Li", "3a", 0, 0, 0], ["Li", "9e", 0.5, 0, 0], ["Th", "3b", 0, 0, 0.5], ["U", "9d", 0.5, 0, 0.5], ["Se", "6c", 0, 0, 0.2538], ["Se", "18h", 0.1672, 0.8328, 0.0791]], "relaxed_in": "r²SCAN", "starting_structure": "a calculated one from the Alexandria database"}, "ground_state": {"method": "r²SCAN", "program": "dft", "energy_above_hull_meV_per_atom": 34, "magnetic_order": "antiferromagnetic"}, "notes_on_the_results": {"notes": ["In the calculated order, spins are parallel out to 4.12 Å, and opposed in all of the U–U pairs at 7.04 Å and in none at 7.14 Å. The real crystal's pattern can be another.", "It isn't an altermagnet, since a translation takes one spin's atoms to the other's, which makes the two spins' bands the same at every k-point. None of the orders that were searched is one."]}}